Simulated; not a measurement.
{"formula": "AgPO3", "space_group": "P2_1/c", "property": "Bader charges", "method": {"name": "r²SCAN, with Bader's analysis of the density", "program": "our DFT code", "known_error": "In our tests on over 100 crystals, our DFT code's and VASP's mean charges of an element differed by 0.01 e in the median, and by about 0.3 e at most, in perchlorates, where our DFT code's match a calculation with all the electrons."}, "notes": ["Sites are numbered by element in the order of the structure's list, and are given only where an element's atoms differ by 0.05 e or more.", "A Bader charge is not an oxidation state: in a salt it's usually smaller, and in an alloy it also counts how the atoms share the space.", "Our own script averages the atoms' charges, and gives any maximum of the density on a bond between two like atoms of a non-metal or metalloid to those atoms.", "The remaining notes are on the crystal's structure and ground state.", "A crystal with this formula and space group has been made, but this one began from another, predicted structure, and needn't have the same arrangement of atoms.", "r²SCAN puts Cu's and Ag's filled d levels too high, so such a compound's gap is typically 0.8 to 1.5 eV too narrow, and can close."], "caution": "The crystal's structure or ground state is in some doubt; see the notes after the results.", "values": {"mean_charges_e": {"Ag": 0.73, "P": 3.85, "O": -1.53}, "charges_of_unlike_sites_e": {"O1": -1.48, "O2": -1.49, "O3": -1.61}, "mean_basin_volumes_Å3": {"Ag": 20.1, "P": 2.8, "O": 14.4}}, "structure": {"cell": {"a": 5.826, "b": 4.278, "c": 11.271, "beta": 109.72}, "sites": [["Ag", "4e", 0.1685, 0.1391, 0.4221], ["P", "4e", 0.3563, 0.6277, 0.6709], ["O", "4e", 0.1174, 0.0072, 0.1679], ["O", "4e", 0.3841, 0.7743, 0.5564], ["O", "4e", 0.4335, 0.6309, 0.2868]], "relaxed_in": "r²SCAN", "starting_structure": "a calculated one from the Materials Project"}, "ground_state": {"method": "r²SCAN", "program": "our DFT code", "energy_above_hull_meV_per_atom": 14, "magnetic_order": "none"}, "notes_on_the_results": {"notes": ["The remaining notes are on the crystal's structure and ground state.", "The crystal's relaxation moved far from the starting structure.", "The crystal lies 14 meV per atom above another structure of this formula, a measured one (COD 2229539) in space group P2_1/c too but with its atoms arranged differently."]}, "run_times": {"this_property": ["Our DFT code, r²SCAN single point with Bader charges (20 atoms, 150 k-points): 19 s on 16 vCPUs (Intel Xeon)."]}}